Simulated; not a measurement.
{"formula": "CaTe3O8", "space_group": "C2/c", "property": "vacancy", "of": {"defect": "Ca vacancy", "charge": 0}, "method": {"name": "r²SCAN supercell, relaxed in a fixed cell", "program": "dft", "known_error": "In 25 pure metals the vacancy's energy was 0.3 eV from the measured one on average and up to 1.1 eV off, and five vacancies other than O's in compounds with a gap were 0.2 to 1.1 eV too low; no alloy or metallic compound was checked, and of magnetic compounds only two oxides, whose O vacancies were 0.3 and 0.9 eV too high."}, "notes": ["Only the neutral defect was calculated, though in a crystal with a gap a charged one may cost less.", "The values leave out spin–orbit coupling.", "The remaining notes are on the crystal's structure and ground state.", "The gap in r²SCAN is typically 20 to 30% too narrow, by our tests."], "values": {"formation_energy_with_its_atom_put_in_its_element_eV": null, "element_as": null, "change_of_net_moment_muB": null}, "structure": {"cell": {"a": 12.58, "b": 5.693, "c": 10.031, "beta": 115.74}, "sites": [["Ca", "4e", 0, 0.4382, 0.25], ["Te", "4a", 0, 0, 0], ["Te", "8f", 0.2161, 0.0881, 0.858], ["O", "8f", 0.0804, 0.2181, 0.6619], ["O", "8f", 0.0989, 0.2415, 0.118], ["O", "8f", 0.1047, 0.0917, 0.4078], ["O", "8f", 0.1842, 0.3954, 0.9104]], "relaxed_in": "r²SCAN", "starting_structure": "a measured one from the Crystallography Open Database"}, "ground_state": {"method": "r²SCAN", "program": "dft", "energy_above_hull_meV_per_atom": 0, "magnetic_order": "none"}, "notes_on_the_results": {"notes": ["Its energy isn't settled. Of the 33 atoms over 5.0 Å away, it moves 1 by more than the 0.5 Å that is allowed. The largest such move is O's 0.78 Å, so the supercell may be too small for it, or the crystal unstable. In a supercell of 72 atoms that repeats every 10.0 Å, the calculation gave 10.72 eV for the vacancy, against fcc Ca (space group Fm-3m). A lone vacancy's energy in this crystal may be very different, so nothing here counts as a value. A learned potential (PET-OMat) gave DFT its first guess. Four further starting structures for DFT had a new bond between two of the vacancy's anions. One of those gave the lowest form, though those anions moved apart again.", "The remaining notes are on the crystal's structure and ground state.", "An estimate puts this formula's other structure higher. It rests on a stored DFT result in the DFT code's r²SCAN+rVV10, shifted by a fit to the scale of the DFT code's r²SCAN. Only the shift depends on a structure that a learned potential relaxed."]}, "run_times": {"this_property": ["The learned potential PET-OMat, relaxations of a supercell with a vacancy (71 atoms, 1 defect position): 79 s on 16 vCPUs (AMD EPYC).", "r²SCAN relaxation in a fixed cell, 6 runs (9 k-points): from 29 s (71 atoms, 6 steps) to 82 s (71 atoms, 16 steps) on 16 vCPUs (AMD EPYC), summing to 6.0 min.", "r²SCAN single point, 14 runs: from 8 s (24 atoms, 81 k-points) to 51 s (71 atoms, 9 k-points, spin-polarised) on 16 vCPUs, summing to 8.5 min.", "r²SCAN single point (24 atoms, 27 k-points): 21 s on 4 vCPUs (AMD EPYC).", "Together these used 4.2 vCPU-hours.", "Its runs, timed or not, include those on the perfect crystal, but not any shared ones behind its element's energy."]}}